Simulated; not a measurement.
{"formula": "BiSc4Te3", "space_group": "I4/mmm", "property": "Bader charges", "method": {"name": "r²SCAN+rVV10, with Bader's analysis of the density", "program": "our DFT code", "known_error": "In our tests on over 100 crystals, our DFT code's and VASP's mean charges of an element differed by 0.01 e in the median, and by about 0.3 e at most, in perchlorates, where our DFT code's match a calculation with all the electrons."}, "notes": ["A Bader charge is not an oxidation state: in a salt it's usually smaller, and in an alloy it also counts how the atoms share the space.", "Our own script averages the atoms' charges, and gives any maximum of the density on a bond between two like atoms of a non-metal or metalloid to those atoms.", "Electrons between the atoms, as in an electride, count as an atom's unless the density has a maximum there.", "The values leave out spin–orbit coupling."], "values": {"mean_charges_e": {"Bi": -1.64, "Sc": 1.52, "Te": -1.48}, "mean_basin_volumes_Å3": {"Bi": 39.8, "Sc": 12.6, "Te": 38.1}}, "structure": {"cell": {"a": 5.891, "c": 11.777}, "sites": [["Bi", "2a", 0, 0, 0], ["Sc", "4c", 0, 0.5, 0], ["Sc", "4e", 0, 0, 0.2509], ["Te", "2b", 0, 0, 0.5], ["Te", "4d", 0, 0.5, 0.25]], "relaxed_in": "r²SCAN+rVV10", "starting_structure": "a calculated one from the Alexandria database"}, "ground_state": {"method": "r²SCAN+rVV10", "program": "our DFT code", "energy_above_hull_meV_per_atom": 56, "magnetic_order": "none"}, "run_times": {"this_property": ["Our DFT code, r²SCAN+rVV10 single point with Bader charges (8 atoms, 432 k-points): 28 s on 4 vCPUs (AMD EPYC)."]}}